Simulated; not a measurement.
{"formula": "Sc2Nb4Al3C3", "space_group": "C2/c", "property": "electric field gradients and quadrupole couplings", "method": {"name": "r²SCAN", "program": "dft", "known_error": "In our tests on 74 crystals, 83 quadrupole couplings of various elements lay typically 10% from the measured ones, and within 25% four times in five, though small ones can be far off."}, "notes": ["The gradients are for atoms at rest. Vzz is the tensor's principal value of largest size. A coupling is the size of eQVzz/h, for the isotope's tabulated quadrupole moment Q (Stone, IAEA, INDC(NDS)-0833, 2021). A site's number counts its element's sites in the structure's order."], "caution": "Some of these results are doubtful; see the notes after them.", "values": {"sites": {"Sc": {"Vzz_1e21_V_per_m2": 2.99, "asymmetry": 0.25, "isotope": "45Sc", "quadrupole_coupling_size_MHz": 15.9, "highest_NQR_line_MHz": 3.38}, "Nb1": {"Vzz_1e21_V_per_m2": -2.37, "asymmetry": 0.85, "isotope": "93Nb", "quadrupole_coupling_size_MHz": 18.3, "highest_NQR_line_MHz": 2.86}, "Nb2": {"Vzz_1e21_V_per_m2": -2.24, "asymmetry": 0.96, "isotope": "93Nb", "quadrupole_coupling_size_MHz": 17.3, "highest_NQR_line_MHz": 2.66}, "Al1": {"Vzz_1e21_V_per_m2": -3.69, "asymmetry": 0.68, "Vzz_axis": "at 88° to its shortest bond (to Al)", "isotope": "27Al", "quadrupole_coupling_size_MHz": 13.1, "highest_NQR_line_MHz": 3.65}, "Al2": {"Vzz_1e21_V_per_m2": -3.8, "asymmetry": 0.69, "Vzz_axis": "at 88° to its shortest bond (to Al)", "isotope": "27Al", "quadrupole_coupling_size_MHz": 13.5, "highest_NQR_line_MHz": 3.75}, "C1": {"Vzz_1e21_V_per_m2": 0.98, "asymmetry": 0.33}, "C2": {"Vzz_1e21_V_per_m2": -0.64, "asymmetry": 0.68}}}, "structure": {"cell": {"a": 9.55, "b": 5.512, "c": 14.422, "beta": 103.23}, "sites": [["Sc", "8f", 0.0451, 0.0802, 0.8991], ["Nb", "8f", 0.1114, 0.4085, 0.0821], ["Nb", "8f", 0.2257, 0.4199, 0.418], ["Al", "4e", 0, 0.4359, 0.25], ["Al", "8f", 0.2399, 0.154, 0.2513], ["C", "4c", 0.25, 0.25, 0], ["C", "8f", 0.0846, 0.2536, 0.5]], "relaxed_in": "r²SCAN", "starting_structure": "a calculated one from the Open Quantum Materials Database"}, "ground_state": {"method": "r²SCAN", "program": "dft", "energy_above_hull_meV_per_atom": 0, "magnetic_order": "none"}, "notes_on_the_results": {"notes": ["By Löwdin's projections, Al1's p orbital along the axis of Vzz holds 1.02 electrons, and the two across it 0.72 each on average; Al2's p orbital along the axis of Vzz holds 1.02 electrons, and the two across it 0.72 each on average. These counts move charge from anions to cations, so they compare only between sites with like neighbours, and to about 0.03 electron. In our tests such counts followed large changes of a gradient, but not always those of about 10%.", "At Sc, Nb1, Nb2, C1 and C2, a coarser mesh of k-points may change the gradient by up to a quarter, or by 0.04 × 10²¹ V/m² where it is small.", "Where the asymmetry is near 1, Vzz's sign and axis say little."]}, "run_times": {"this_property": ["r²SCAN single point with electric field gradients, 2 runs (24 atoms): 19 s (243 k-points) and 37 s (576 k-points) on 16 vCPUs (AMD EPYC).", "r²SCAN single point (24 atoms, 243 k-points): 29 s on 16 vCPUs (AMD EPYC).", "Together these used 23 vCPU-minutes."]}}